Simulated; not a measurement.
{"formula": "Na6PtGe2", "space_group": "R-3m", "property": "orbital make-up of the electronic states", "method": {"name": "r²SCAN, with Löwdin's projections of the states", "program": "our DFT code", "known_error": "In our tests on 61 crystals, our DFT code and VASP agreed within 0.05 eV on a centre and 1 point on a share nine times in ten, but another choice of orbitals often changes a share by 10 to 60% of itself, and typically moves a centre by 0.1 eV, or by 0.3 for an early metal's d and 0.7 for a metal's p."}, "notes": ["Our DFT code projects the states on free atoms' orbitals, made orthogonal by Löwdin's method, and our own script averages over energy, so counts and shares are approximate.", "A shell's centre is the mean energy of the middle 80% of its filled states, over all its element's atoms, and its marks are the means around their 10% and 90% points. Its count includes its share of the bonds, so a formally empty shell has one too.", "Energies are from the Fermi level, and states are counted down to −12 eV, or −17 for Ge 4s and Ge 4p. A shell may have gaps between its marks, so its centre is a mean and needn't be a level. Weight in a distant band can pull a mark far out, and the centre too.", "Densities of states are of both spins, and are converged to about 5%, except beside narrow peaks and in dips. Those at the Fermi level are averaged over about 0.1 eV, so beside a steep edge they take in its tail.", "The rest of the states lies in shells that aren't named, such as most elements' outer s, or in no orbital, as between the atoms. Most metals' empty p shells aren't projected on, so their neighbours' counts and shares take in part of that weight.", "These states are calculated without spin–orbit coupling, which would split Pt 5d."], "structure": {"cell": {"a": 5.132, "c": 28.503}, "sites": [["Na", "6c", 0, 0, 0.1909], ["Na", "6c", 0, 0, 0.3044], ["Na", "6c", 0, 0, 0.415], ["Pt", "3a", 0, 0, 0], ["Ge", "6c", 0, 0, 0.0836]], "relaxed_in": "r²SCAN", "starting_structure": "a calculated one from the Alexandria database"}, "values": {"filled_shells": {"Pt 5d": {"electrons_per_atom": 9.2, "centre_eV": -2.74, "lower_mark_eV": -3.5, "upper_mark_eV": -1.7}, "Ge 4s": {"electrons_per_atom": 1.6, "centre_eV": -7.96, "lower_mark_eV": -8.7, "upper_mark_eV": -4.8}, "Ge 4p": {"electrons_per_atom": 3.6, "centre_eV": -1.52, "lower_mark_eV": -3.4, "upper_mark_eV": -0.3}}, "states_at_the_fermi_level_per_eV_per_atom": 0.2, "mean_states_per_eV_per_atom_in_ranges_from_the_fermi_level": {"−1.5 to 0 eV": 0.45, "−0.3 to 0 eV": 0.26, "0 to 0.3 eV": 0.2, "0 to 1.5 eV": 0.25}, "shares_at_the_fermi_level_percent": {"Ge 4p": 59, "Pt 5d": 19, "Ge 4s": 2, "the rest": 21}, "states_at_the_fermi_level_per_eV_per_atom_of_its_element": {"Pt 5d": 0.33, "Ge 4s": 0.016, "Ge 4p": 0.52}}, "ground_state": {"method": "r²SCAN", "program": "our DFT code", "energy_above_hull_meV_per_atom": 14, "magnetic_order": "none"}, "notes_on_the_results": {"notes": ["Within 1.5 eV of the Fermi level the density of states, per eV and atom and averaged over about 0.1 eV, is highest (0.72) at −0.45 eV. It stays above half of that from −1.18 to −0.23 eV. Within 1.5 eV of the Fermi level it is lowest (0.16) at the upper end of that range."]}, "run_times": {"this_property": ["Our DFT code, r²SCAN single point with density of states (9 atoms, 8×8×8 k-mesh, 15×15×15 k-mesh for the density of states): 13 s on 16 vCPUs (AMD EPYC)."]}}